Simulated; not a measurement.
{"formula": "BaCu2O2", "space_group": "I4_1/amd", "property": "point defect", "of": {"defect": "interstitial Cu"}, "method": {"name": "r²SCAN supercell at one k-point, searched from several starting structures in PBEsol, relaxed in VASP, given its energies by single points in our DFT code, corrected for its size, and set against HSE06's band edges", "program": "VASP 6.6.1 for the supercells' structures, with our DFT code for their energies, our DFT code for the band edges and the permittivity, and pydefect 0.10.1 for the correction", "known_error": "This sort of defect wasn't checked systematically, but donors' levels deeper than 0.1 eV were 0.4 eV from measured ones on average, and anion vacancies' 0.6 eV; formation energies were 0.5 eV off for Schottky and Frenkel pairs, nearly all in halides, and a like calculation of neutral oxygen vacancies was 0.8 eV off. All those tests but the oxygen vacancies' had VASP's energies for the supercells, and not our DFT code's. The cells weren't relaxed again in our DFT code, which would usually change the energies only slightly."}, "notes": ["Charges from +3 to −3 were calculated, in a supercell of 50 atoms whose images lie 10.0 Å apart. There, at one mean-value k-point, away from Γ, VASP relaxed 13 defect structures with PBEsol, and then, with r²SCAN, the best at each charge that the defect held. A relaxation stops, often at its first step in the second functional, once it is predicted to gain under 4 meV more in the first or 8 meV in the second, and that gain is counted. One that runs out of steps may have up to 50 meV left. The size correction (after Kumagai and Oba) uses a static permittivity of 11.0 to 16.5 by axis.", "Where Cu has a partly filled d or f shell, its levels are less sure, since r²SCAN misplaces such a shell.", "O₂ is taken as no richer than at 1000 K and 1 bar, and all else is at 0 K.", "The remaining notes are on the crystal's structure and ground state.", "r²SCAN puts Cu's and Ag's filled d levels too high, so such a compound's gap is typically 0.8 to 1.5 eV too narrow, and can close."], "caution": "Some of these results are doubtful; see the notes after them.", "structure": {"origin_choice": 2, "cell": {"a": 5.729, "c": 10.033}, "sites": [["Ba", "4a", 0, 0.75, 0.125], ["Cu", "8d", 0, 0, 0.5], ["O", "8e", 0, 0.25, 0.1372]], "relaxed_in": "r²SCAN", "starting_structure": "a measured one from the Crystallography Open Database"}, "values": {"host_band_gap_eV": 2.58, "stable_charges": null, "transition_levels": [{"charges": "+1/0", "above_valence_band_eV": null, "below_conduction_band_eV": null}], "formation_energy_with_fermi_level_at_valence_band_top_eV": {"+2": 0.72, "+1": 0.36, "0": null}, "formation_energy_with_fermi_level_in_mid_gap_eV": 1.65, "growth_for_these_energies": {"favours_the_defect": "most", "chemical_potentials_from_elements_at_0_K_eV": {"Cu": 0.0}, "in_equilibrium_with": ["elemental Cu"]}, "opposite_growth": {"chemical_potentials_from_elements_at_0_K_eV": {"Cu": -0.02}, "in_equilibrium_with": ["solid BaCuO₂ from the Materials Project"], "adds_to_formation_energy_eV": 0.02}}, "ground_state": {"method": "r²SCAN", "program": "our DFT code", "energy_above_hull_meV_per_atom": 0, "magnetic_order": "none"}, "notes_on_the_results": {"notes": ["Aligned by the mean electrostatic potential, HSE06's valence-band top lies 0.84 eV below r²SCAN's, and its conduction-band bottom 0.18 eV above r²SCAN's, whose gap is 1.56 eV with the supercell's settings. Unless it is said below, a deep level stays put while those edges move, so its depth changes by that edge's shift.", "The formation energies and levels are from single points in our DFT code with r²SCAN, at the same k-point, on the structures that VASP relaxed: the perfect cell's and the defect's at charges of +2, +1, 0, −1, −2 and −3. The elements' energies are our DFT code's too, as the chemical potentials are. The structures, the spins, the orbitals that decide which states count and the trapped electron's binding are VASP's. So are r²SCAN's own gap and band edges above.", "The level (+1/0) isn't settled: at a charge of 0, the search for a trapped electron found only one that has at most a quarter of its orbital on any one atom, and whose depth this method can't give. Such a carrier can still be a small polaron that one atom shares with its neighbours. By r²SCAN or r²SCAN+rVV10, with the self-interaction taken out, most that we examined had over two thirds of their orbital on seven atoms. Whatever that state's energy, the charges +1 and −1 cross 2.11 eV above the valence-band top and 0.48 eV below the conduction-band bottom, so the donor level is at least that deep.", "At a charge of +1, it has 2 O at 2.04 to 2.11 Å and 3 Cu at 2.31 to 2.35 Å. At a charge of −1, it has 1 O at 2.03 Å and 1 Cu at 2.32 Å, and one Cu atom has moved 1.2 Å away from it.", "These further numbers aren't settled. A state at a charge of 0 isn't counted, since a carrier might trap itself more deeply. If it is counted, then by r²SCAN's own states, at +2, +1, 0, −1, −2 and −3, (+1/0) lies 0.55 eV below the conduction-band bottom, and (0/−1) lies 0.41 eV below the conduction-band bottom. At a charge of 0 the search for a trapped electron found one that is bound by 0.56 eV, but only 18% of it lies on its leading atom. The distortion that traps the electron costs 0.29 eV, so that its light would peak at 1.72 eV.", "Whether a charge more negative than 0 is stable isn't known, since that turns on an energy that this method can't give.", "These numbers aren't settled, and are only for information. The charges that came out stable are +1 and −1. With the Fermi level at the valence-band top, the formation energy came out at 2.92 eV or less at a charge of 0, 4.57 eV at −1, 7.71 eV at −2 and 10.94 eV at −3. A bound isn't a run's energy, but that of the next charge with a weakly bound carrier added. Counted from the valence-band top, the runs put the level (+1/−1) at 2.11 eV.", "At a charge of +2, where it isn't stable, the last carriers may be the band's own, which only so small a cell holds near the defect. Only its likeliest places were calculated, so a lower one may have been missed. Only the nearest neighbours are listed, so longer bonds may be left out. HSE06 often makes so wide a gap too narrow, by a few tenths of an eV or, in the widest, by over 2 eV, so levels may lie further from one edge or both than is given, and one just inside the true gap may be missed. The edges' error also passes into the formation energies of charged states, and of those with a shallow or localised carrier."]}, "run_times": {"this_property": ["Our DFT code, r²SCAN single point, 8 runs: from 9 s (10 atoms, 75 k-points) to 2.0 min (51 atoms, 1 k-point, spin-polarised, charged cell) on 4 vCPUs (Intel Xeon), summing to 7.2 min.", "Our DFT code, HSE06 single point (10 atoms, 75 k-points): 19 s on 16 vCPUs (AMD EPYC).", "Our DFT code, r²SCAN single point with band energies (10 atoms, 5×5×5 k-mesh, bands at 4 k-points): 8 s on 4 vCPUs (AMD EPYC).", "Our DFT code, r²SCAN DFPT Γ-point phonons, permittivity and Born charges with their ground state (10 atoms, 5×5×5 k-mesh, 5×5×5 k-mesh for the density and further k-points of its own for the field's response): 31 s on 16 vCPUs (AMD EPYC).", "pydefect, finite-size charge corrections, 22 runs: 2 to 5 s each on 4 vCPUs (AMD EPYC), summing to 55 s.", "Its runs, timed or not, include those on the perfect crystal, and any on an element, but not those behind its hull of competing phases."]}}